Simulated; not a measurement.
{"formula": "IrAs1.5Sb1.5", "space_group": "Im-3", "property": "random alloy", "of": {"alloy": "Ir(As1-xSbx)3", "x": 0.5}, "method": {"name": "r²SCAN on a special quasirandom cell of 96 atoms, at 0 K and without the entropy of mixing; the gap is HSE06's without spin–orbit coupling, self-consistent on one k-point, plus what a dense mesh adds in the end members, and with degenerate band edges averaged", "program": "The DFT code, and icet 4.0 for the arrangement", "known_error": "In our tests on nine compounds of Pd, Pt or Ir without moments, none an oxide, fluoride or chloride, HSE06 missed the measured gap by 0.3 eV on average, either way; in 15 alloys, mostly of tetrahedral semiconductors, its bowing was 0.2 eV off on average."}, "notes": ["A point with no name holds a band edge of an end member, and in the alloy may lie on a valley's slope.", "The distances are means over each shared site's 4 nearest atoms.", "Coordinates of k are in the reciprocal axes of the conventional cell."], "values": {"band_gap_eV": 0.46, "band_gap_with_spin_orbit_eV": null, "gap_type": "direct", "valence_top_at": "Γ", "conduction_bottom_at": "Γ", "gaps_to_the_conduction_edge_at_other_points_eV": {"near k = (0.23, 0.21, 0)": 0.66, "P": 0.73}, "bowing_at_this_x_eV": 1.12, "end_members_gaps_in_this_structure_eV": {"IrAs3": 0.76, "IrSb3": 0.68}, "mixing_energy_meV_per_atom": 62.3, "interaction_parameter_eV_per_shared_site": 0.332, "formation_energy_eV_per_atom": -0.387, "density_g_per_cm3": 9.06, "volume_Å3_per_atom": 22.31, "volume_above_vegards_law_percent": 0.6, "mean_nearest_neighbour_distances_Å": {"Ir–As": 2.51, "Ir–Sb": 2.59, "As–As": 2.67, "As–Sb": 2.73, "Sb–Sb": 2.83}}, "structure": {"cell": {"a": 8.938}, "sites": [["Ir", "8c", 0.25, 0.25, 0.25], [{"As": 0.5, "Sb": 0.5}, "24g", 0, 0.1494, 0.3433]], "relaxed_in": "r²SCAN", "starting_structure": "one between the relaxed IrAs3 and IrSb3, both begun in the structure of IrAs3, which is a measured one from the Crystallography Open Database"}, "ground_state": {"method": "r²SCAN", "program": "dft", "energy_above_hull_meV_per_atom": 62}, "notes_on_the_results": {"notes": ["The conduction bottom is the mean of levels that lie up to 0.26 eV apart in this cell.", "The gap with spin–orbit coupling has no value, since an end member's gap in r²SCAN is too narrow for the coupling's change to be told. Taken as it stands, the coupling's change of 0.02 eV would give 0.48 eV.", "The structure is the supercell's average, in IrAs3's symmetry, and the atoms lie up to 0.17 Å from its sites. A learned potential took the relaxation's first steps, and DFT finished it.", "The formation energy is relative to fcc Ir, black As (not its usual form) and rhombohedral Sb."]}, "run_times": {"this_property": ["r²SCAN single point, 6 runs (16 atoms): from 6 s (32 k-points, light settings) to 23 s (5×5×5 k-mesh) on 4 vCPUs, summing to 80 s.", "r²SCAN relaxation (16 atoms, 4×4×4 k-mesh, 5 steps): 26 s on 4 vCPUs (Intel Xeon).", "r²SCAN single point with band energies (16 atoms, 5×5×5 k-mesh, bands at 35 k-points): 6 s on 16 vCPUs (AMD EPYC).", "r²SCAN single point with band energies, 2 runs (16 atoms, 5×5×5 k-mesh, bands at 2 k-points): 16 to 18 s each on 4 vCPUs (Intel Xeon).", "r²SCAN+SOC single point with band energies, 2 runs (16 atoms, 32 k-points): 11 s (with a search for the band edges over many further k-points) and 17 s (bands at 7 k-points) on 16 vCPUs (AMD EPYC).", "The learned potential PET-MAD, first guess at the structure, which DFT may not use (16 atoms): 10 s on 4 vCPUs (AMD EPYC).", "r²SCAN single point, 7 runs (16 atoms): from 6 s (3×3×3 k-mesh, light settings) to 24 s (48 k-points) on 4 vCPUs (AMD EPYC), summing to 1.8 min.", "r²SCAN relaxation, 2 runs: 6 s (16 atoms, 4×4×4 k-mesh, 5 steps) and 2.5 min (96 atoms, 2×2×2 k-mesh, 4 steps) on 16 vCPUs (AMD EPYC).", "r²SCAN single point with band energies, 5 runs (16 atoms): from 11 s (4×4×4 k-mesh, bands at 2 k-points) to 25 s (4×4×4 k-mesh, bands at 23 k-points) on 4 vCPUs (AMD EPYC), summing to 73 s.", "r²SCAN single point with band energies (96 atoms, 1 k-point, bands at 14 k-points): 3.3 min on 16 vCPUs (AMD EPYC).", "The learned potential PET-MAD, relaxations of the shaken end members, with the choice of their supercell (96 atoms): 33 s on 4 vCPUs (AMD EPYC).", "HSE06 single point with band energies, 4 runs (16 atoms, bands at 3 k-points): from 32 s (32 k-points) to 46 s (6 k-points) on 16 vCPUs (AMD EPYC), summing to 2.5 min.", "icet and the learned potential PET-MAD, search for a special quasirandom structure, and its relaxation to start DFT from (96 atoms): 51 s on 4 vCPUs (AMD EPYC).", "r²SCAN+SOC single point with band energies, 2 runs (16 atoms, 6 k-points, bands at 3 k-points): 30 to 32 s each on 4 vCPUs (AMD EPYC).", "HSE06 single point with unfolded bands (96 atoms, 1 k-point, bands at 3 k-points): 50 min on 32 vCPUs (AMD EPYC).", "Together these used 30 vCPU-hours.", "Of these, the runs added for a random alloy's supercell (methods run: r²SCAN, a learned potential, HSE06, r²SCAN+SOC) used 29 vCPU-hours.", "A calculation may also rest on runs that weren't added for it.", "Its runs, timed or not, include those on its pure end members."]}}